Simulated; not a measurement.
{"formula": "MgFeGe2O6", "space_group": "P2_1/c", "property": "refractive index and optical absorption", "method": {"name": "r²SCAN+U by independent particles, moved to HSE06's gap, without excitons, local fields, phonons or spin–orbit coupling", "program": "dft", "known_error": "We have no test on magnets, and in our tests on 54 other crystals with direct gaps over 1.2 eV, it missed the refractive index measured below the gap by 3% on average."}, "notes": ["In a magnet one shift for all transitions is crude, and those within an ion's own shell, which colour many such crystals, are missing.", "The onsets share the error of HSE06's gap. In our tests on 44 magnetic insulators of 3d metals, HSE06 missed the measured gap, mostly an edge of absorption, by 0.7 eV on average, and was usually too wide.", "The remaining notes are on the crystal's structure and ground state.", "In our tests on oxides, the gap in r²SCAN with a U missed measured ones by 0.5 eV on average, and was about as often too wide as too narrow.", "r²SCAN+U can choose the wrong magnetic order, or give one to a crystal that really has none."], "caution": "Some of these results are doubtful; see the notes after them.", "structure": {"cell": {"a": 9.825, "b": 9.044, "c": 5.387, "beta": 104.83}, "sites": [["Mg", "4e", 0.2417, 0.0117, 0.4477], ["Fe", "4e", 0.2469, 0.6565, 0.4548], ["Ge", "4e", 0.0567, 0.1624, 0.8282], ["Ge", "4e", 0.456, 0.1565, 0.2569], ["O", "4e", 0.1104, 0.1769, 0.175], ["O", "4e", 0.1271, 0.6624, 0.7505], ["O", "4e", 0.1401, 0.0179, 0.7249], ["O", "4e", 0.362, 0.6535, 0.1698], ["O", "4e", 0.3681, 0.509, 0.6979], ["O", "4e", 0.3862, 0.2071, 0.5224]], "relaxed_in": "r²SCAN+U (U = 2.5 eV on Fe)", "starting_structure": "a calculated one from the Materials Project"}, "values": {"refractive_index_at_long_wavelengths": 1.83, "electronic_permittivity": 3.34, "refractive_index_at_589_nm": 1.87, "refractive_index_at_589_nm_by_polarisation": {"nearly perpendicular to the ab plane": 1.85, "along b": 1.86, "at 6° from a": 1.88}, "birefringence_at_long_wavelengths": 0.027, "birefringence_at_589_nm": 0.032, "abbe_number": null, "onset_of_direct_absorption_at_1_per_μm_eV": 3.81, "onset_above_band_gap_eV": 1.9, "onset_of_direct_absorption_at_10_per_μm_eV": 4.98, "direct_absorption_at_589_nm_per_μm": 0.018, "efficiency_of_an_ideal_solar_cell_0.5_μm_thick_by_direct_absorption_percent": 2.1}, "ground_state": {"method": "r²SCAN+U", "program": "dft", "energy_above_hull_meV_per_atom": 18, "magnetic_order": "antiferromagnetic"}, "notes_on_the_results": {"notes": ["Every transition is moved up by 0.51 eV, which makes the least direct gap 1.91 eV, as in HSE06. That is also its band gap, to within 0.02 eV.", "The transition across r²SCAN+U's least direct gap, at Γ, is forbidden or nearly so: its Kane energy 2|p|²/m is under 0.01 eV. The first transition at that point whose mean Kane energy is 1 eV or more lies 2.51 eV higher.", "Direct absorption that is under 1 per μm, but can still matter in a thick piece, begins at the least direct gap of 1.91 eV.", "Some polarisation reaches 1 per μm at 3.76 eV, and at 3.89 eV all of them do, a spread of 0.13 eV. The first polarisation lies along b and the last at 37° from a, 90° apart.", "Light of 589 nm lies above the direct gap, so the index there is the real part of a complex one, which we haven't tested and which can change fast with the wavelength. The mean index rises by 0.0273 from 656 to 486 nm, for an Abbe number of 31.7, which doesn't count, since the crystal absorbs at or near those wavelengths.", "Sunlight (AM1.5G) offers 16.9 mA/cm² above the band gap of 1.90 eV, of which a film 500 nm thick on a mirror, with no reflection at its front, absorbs 1.5. With only the radiative loss of a perfect absorber with that gap, a film's efficiency would be 2.1%.", "The remaining notes are on the crystal's structure and ground state.", "Another structure of this formula, one from the Materials Project in space group C2/c, lies 9 meV per atom below the crystal."]}, "run_times": {"this_property": ["HSE06 single point with band energies (40 atoms, 20 k-points, bands at 6 k-points, spin-polarised): 2.5 min on 32 vCPUs (Intel Xeon).", "r²SCAN+U single point with independent-particle optics (40 atoms, 84 k-points, 306 bands, k·p interpolation between the k-points, spin-polarised): 2.4 min on 16 vCPUs (AMD EPYC).", "r²SCAN+U single point with independent-particle optics (40 atoms, 84 k-points, 1 k-point for the optics, 70 empty bands, spin-polarised): 11 min on 16 vCPUs (Intel Xeon).", "Together these used 4.9 vCPU-hours."]}}